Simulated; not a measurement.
{"formula": "WSe2", "space_group": "P6_3/mmc", "property": "point defect", "of": {"defect": "interstitial Co"}, "method": {"name": "HSE06 supercell at one k-point, with the atoms relaxed from where r²SCAN+rVV10 left them after a search in PBEsol, and corrected for its size, with r²SCAN+rVV10's changes of energy in a larger supercell of 114 atoms", "program": "VASP 6.6.1, with our DFT code for the band gap and the permittivities, and pydefect 0.10.1 for the correction", "known_error": "Twelve levels of V to Ni in five semiconductors, none an oxide or halide, lay 0.2 eV too near the valence band on average and up to 0.75; those tests had no larger supercell and no relaxation in the hybrid. This method failed a later check on impurities of many sorts, though it would have passed without the cases in Ge. It missed 11 of 52 measured levels, and we allowed at most a fifth. With each missed one put at a band edge, it was off by 17% of the gap on average, and a guess of mid-gap by 24%. That leaves out 54 more, which it hadn't settled or hadn't been run for. Of the 33 in hosts other than Ge it missed 2, and was off by 9%, against that guess's 24%."}, "notes": ["Charges from +3 to −1 were calculated, in a supercell of 54 atoms whose images lie 9.9 Å apart. There, at one mean-value k-point, away from Γ, VASP relaxed 30 defect structures with PBEsol, and then, with r²SCAN+rVV10, the best at each charge that the defect held. A relaxation stops, often at its first step in the second functional, once it is predicted to gain under 4 meV more in the first or 8 meV in the second, and that gain is counted. One that runs out of steps may have up to 50 meV left. The size correction (after Kumagai and Oba) uses a static permittivity of 6.4 to 14.6 by axis.", "Where Co has a partly filled d or f shell, its levels are less sure, since its starting structures and spins come from semilocal functionals, and a hybrid too can misplace such a shell.", "Only its likeliest places were calculated, so a lower one may have been missed. Only the nearest neighbours are listed, so longer bonds may be left out.", "The remaining notes are on the crystal's structure and ground state.", "The gap in r²SCAN+rVV10 is typically 20 to 30% too narrow, by our tests."], "values": {"host_band_gap_eV": 1.52, "stable_charges": [1, 0], "transition_levels": [{"charges": "+1/0", "above_valence_band_eV": 1.25, "below_conduction_band_eV": 0.27}], "capture_of_a_carrier": {"charge_before": 0, "captures": "hole", "zero_phonon_line_eV": 1.25, "relaxation_energy_eV": 0.22, "mean_phonon_energy_meV": 23, "huang_rhys_factor": 9.8, "classical_barrier_to_nonradiative_capture_eV": 1.2, "emission_peak_if_radiative_eV": 1.03, "emission_width_at_300_K_eV": 0.26}}, "structure": {"cell": {"a": 3.3, "c": 13.149}, "sites": [["W", "2c", "1/3", "2/3", 0.25], ["Se", "4f", "1/3", "2/3", 0.6233]], "relaxed_in": "r²SCAN+rVV10", "starting_structure": "a measured one from the Crystallography Open Database"}, "ground_state": {"method": "r²SCAN+rVV10", "program": "our DFT code", "energy_above_hull_meV_per_atom": 0, "magnetic_order": "none"}, "notes_on_the_results": {"notes": ["VASP then relaxed the perfect cell and five of the defect's structures in HSE06, on the same lattice but without dispersion forces. The perfect cell's atoms moved by up to 0.02 Å, which gained 0.13 eV, and the defect's structures were given the same moves beforehand. The valence-band top is the perfect cell's highest level, moved by r²SCAN's step from its k-point to the true top. The gap of 1.52 eV is HSE06's by our DFT code on r²SCAN's structure, plus the 0.02 eV by which relaxing widened it at the cell's k-point. These values leave out spin–orbit coupling, which narrows the ground state's gap by 0.08 eV.", "With r²SCAN+rVV10, VASP also relaxed the states that are stable or nearly so in a larger supercell, of 114 atoms whose images lie 14.4 Å apart, and corrected them likewise. That changed their energies by +0.16 eV at +2, +0.04 eV at +1, −0.01 eV at 0 and −0.01 eV at −1. HSE06 wasn't run in that cell, and its energies at those charges are given the same changes.", "As the Fermi level rises through the gap, the defect's charge goes from +1 to 0. (+1/0) lies 1.25 eV above the valence-band top and 0.27 eV below the conduction-band bottom. No negative state was found to be stable in the gap (though the crossing (0/−1) lies only 0.13 eV inside the conduction band).", "Counting from the valence-band top, the study from r²SCAN+rVV10's energies, in HSE06's gap of 1.50 eV on r²SCAN's structure, has (+1/0) at 0.77 eV; (0/−1) at 0.94 eV.", "At a charge of +1, with two unpaired electrons and 87% of the atoms' spin on one Co, it has 4 Se at 2.29 to 2.40 Å. At a charge of 0, with one unpaired electron and 77% of the atoms' spin on one Co, it has 4 Se at 2.27 to 2.35 Å and 1 W at 2.67 Å.", "In HSE06 some of the charge is in a band at a charge of +3, so that state is left out.", "The defect's own relaxation in HSE06 gained 0.06 eV at +2, 0.08 eV at +1, 0.12 eV at 0 and 0.01 eV at −1.", "At a charge of 0 the defect can capture a hole from the valence-band top, which frees 1.25 eV. The atoms then move, by 3.7 amu^½ Å in mass-weighted distance, and give 0.22 eV to phonons, so the emission peaks at 1.03 eV. By the forces that set off that motion, the phonons' mean energy is 23 meV, and so the Huang–Rhys factor is 9.8. That makes the band 0.17 eV wide at half its height in the cold, and 0.26 eV at 300 K. The two states' parabolas cross 1.2 eV up, which is the classical barrier to capture without light. Any error in HSE06's gap passes into these energies. Stiff modes rule the phonons' mean energy, so the Huang–Rhys factor is a lower bound. This isn't the light of a transition within Co's own d or f shells, which wasn't calculated. In our one test, HSE06 put the emission of C in GaN 0.6 eV too low.", "The functionals r²SCAN+rVV10 and HSE06 agree that this defect can turn positive (a donor level), but not on whether it can also turn negative (an acceptor level): in r²SCAN+rVV10 it is stable at a charge of +1, 0 and −1; in HSE06 at +1 and 0. A level counts here however deep it is, and needn't dope the crystal. The one level that can be compared is (+1/0): r²SCAN+rVV10 and HSE06 put it 51% and 82% of the way up their gaps, and differ by 31% of the gap. These results aren't independent: the hybrid starts from r²SCAN+rVV10's structures and spins and tries no other charge, and r²SCAN+rVV10 takes HSE06's band edges. The defect wasn't calculated in DD-RSH-CAM.", "Across a series of dopants between the atoms in this crystal, r²SCAN+rVV10, HSE06 and DD-RSH-CAM mostly agree on the trend of the levels that all three give as values. Among 8 dopants, 18 pairs of those levels have the same charges and lie at least 5% of the gap apart in some functional, and all three put 17 of these pairs in the same order. That leaves out any level that one of them doesn't settle, on which they may agree less. On whether a dopant can turn positive, negative, both or neither anywhere in the gap, they agree for 10 of the 11 whose stable charges all three give."]}, "run_times": {"this_property": ["Our DFT code, r²SCAN single point, 2 runs (6 atoms): 4 s (363 k-points) and 6 s (98 k-points) on 4 vCPUs.", "Our DFT code, r²SCAN single point with band energies, 3 runs (6 atoms): from 4 s (98 k-points, bands at 27 k-points) to 15 s (243 k-points, bands at 4 k-points) on 4 vCPUs, summing to 28 s.", "Our DFT code, HSE06 single point with band energies (6 atoms, 128 k-points, bands at 3 k-points): 21 s on 16 vCPUs (AMD EPYC).", "Our DFT code, r²SCAN DFPT Γ-point phonons, permittivity and Born charges with their ground state (6 atoms, 128 k-points, further k-points of its own for the field's response): 44 s on 4 vCPUs (AMD EPYC 9R45).", "pydefect, finite-size charge corrections, 41 runs: 1 to 4 s each on 4 vCPUs, summing to 91 s.", "Its runs, timed or not, include those on the perfect crystal, and the semilocal search for the defect's structures."]}}